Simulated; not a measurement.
{"formula": "MnAsO4", "space_group": "Cmmm", "property": "effective masses", "method": {"name": "r²SCAN+U without spin–orbit coupling or phonons, as the bare bands' conductivity masses, averaged over each edge's carriers at 300 K", "program": "The DFT code and BoltzTraP2 26.3.1"}, "notes": ["A carrier's mass is the harmonic mean over directions.", "The distance to the next band is the least at one k-point, among the states within 0.1 eV of the edge.", "The masses are averaged over magnetic domains.", "The moments are held in their order, which a real crystal may have lost at 300 K. Another order, even of nearly the same energy, can halve or double a heavy mass.", "These masses can depend strongly on the U, and with the same U two codes differed by a quarter in one of our tests. Real carriers in such a crystal may hop as small polarons, which are left out.", "The remaining notes are on the crystal's structure and ground state.", "In our tests on oxides, the gap in r²SCAN with a U missed measured ones by 0.5 eV on average, and was about as often too wide as too narrow.", "r²SCAN+U can choose the wrong magnetic order, or give one to a crystal that really has none."], "caution": "Some of these results are doubtful; see the notes after them.", "values": {"electron_mass_mₑ": 13, "electron_masses_by_direction_mₑ": {"along c": 6.4, "along a": 26, "along b": 34}, "electron_density_of_states_mass_mₑ": 21, "effective_density_of_conduction_states_at_300_K_per_cm3": 2.4e+21, "distance_to_the_next_conduction_band_of_its_spin_eV": 0.01, "hole_mass_mₑ": 3.1, "hole_masses_by_direction_mₑ": {"along b": 1.4, "along a": 6.9, "along c": 10}, "hole_density_of_states_mass_mₑ": 9.3, "effective_density_of_valence_states_at_300_K_per_cm3": 7.1e+20, "distance_to_the_next_valence_band_of_its_spin_eV": 0.18}, "structure": {"cell": {"a": 6.214, "b": 6.95, "c": 2.809}, "sites": [["Mn", "2a", 0, 0, 0], ["As", "2c", 0.5, 0, 0.5], ["O", "4h", 0.204, 0, 0.5], ["O", "4i", 0, 0.327, 0]], "relaxed_in": "r²SCAN+U (U = 1.7 eV on Mn)", "starting_structure": "a calculated one from the Open Quantum Materials Database"}, "ground_state": {"method": "r²SCAN+U", "program": "dft", "energy_above_hull_meV_per_atom": 23, "magnetic_order": "antiferromagnetic"}, "notes_on_the_results": {"notes": ["The magnetic cell is twice as large as the crystal's primitive cell. That folds the bands, so the next band can be the same one, brought from another wavevector.", "The remaining notes are on the crystal's structure and ground state.", "The crystal lies 23 meV per atom above another structure of this formula, a measured one (COD 4344916) in space group P2_1/c."], "on_the_method": {"known_error": "We have no test on magnets or on bands as narrow as its electrons' and holes', whose masses depend strongly on the functional and the U, and whose real carriers often hop as small polarons."}}, "run_times": {"this_property": ["r²SCAN+U single point with band energies, 6 runs (12 atoms, 320 k-points, spin-polarised): from 9 s (bands at 2 k-points) to 35 s (bands at 121 k-points) on 16 vCPUs (AMD EPYC), summing to 2.0 min.", "BoltzTraP2, band interpolation and Boltzmann transport (12 atoms, 8 bands, 650 irreducible k-points): 14 s on 4 vCPUs (AMD EPYC).", "Together these used 33 vCPU-minutes."]}}